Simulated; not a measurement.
{"formula": "Cs2AuF6", "space_group": "C2/m", "property": "a calculation that gave no result", "of": {"calculation": "magnetocrystalline anisotropy", "settings": {"functional": "r2SCAN", "self-consistent": false}}, "method": {"name": "magnetocrystalline anisotropy, for the crystal as relaxed in r²SCAN", "program": "dft"}, "notes": ["The remaining notes are on the crystal's structure and ground state.", "r²SCAN can choose the wrong magnetic order, or give one to a crystal that really has none."], "caution": "The crystal's structure or ground state is in some doubt; see the notes after the results.", "structure": {"cell": {"a": 11.167, "b": 6.166, "c": 5.008, "beta": 89.84}, "sites": [["Cs", "4i", 0.3285, 0, 0.7084], ["Au", "2a", 0, 0, 0], ["F", "4i", 0.1686, 0, 0.2138], ["F", "8j", 0.0699, 0.2273, 0.7801]], "relaxed_in": "r²SCAN", "starting_structure": "a calculated one from the Alexandria database"}, "ground_state": {"method": "r²SCAN", "program": "dft", "energy_above_hull_meV_per_atom": 0, "magnetic_order": "antiferromagnetic"}, "notes_on_the_results": {"notes": ["The anisotropy is not settled, since second variation couldn't be solved, and self-consistent runs alone aren't made for an order of so low a symmetry. The finest k-mesh has 30 points, with a smearing of 0.05 eV.", "The remaining notes are on the crystal's structure and ground state.", "Without a U, the gap in r²SCAN of a compound with moments on an open d shell can be several times too narrow."]}, "run_times": {"this_calculation": ["r²SCAN single point with force-theorem magnetic anisotropy, stopped by an error (18 atoms, 30 k-points, spin-polarised): 37 s on 16 vCPUs (Intel Xeon).", "r²SCAN single point (18 atoms, 30 k-points, spin-polarised): 59 s on 4 vCPUs (Intel Xeon).", "pymatgen, Ewald sums of magnetic dipoles: 2 s on 4 vCPUs (Intel Xeon).", "Together these used 14 vCPU-minutes."]}}